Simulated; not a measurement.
{"material": "amorphous Mg₀.₉Sm₀.₁O₁.₀₅ on Si₃Ge", "family": "amorphous insulators on silicon, germanium and other cubic channels", "design": {"channel": "Si3Ge", "host": "Mg", "guest": "Sm", "share": 0.1, "nitrogen": 0}, "what": "one periodic stack of amorphous Mg₀.₉Sm₀.₁O₁.₀₅ and Si₃Ge(001), with two interfaces", "formula": "Mg59Sm6Ge24O84Si64", "method": "A stack is periodic, with two abrupt interfaces on Si₃Ge(001), and has no native oxide, interlayer, hydrogen or fixed charge. The insulator has just enough extra anions to take the electrons of the faces' cut bonds. The channel is an unstrained, ordered cell of eight atoms, and not a random alloy. The insulator was melted and quenched between the faces by the learned potential PET-MAD, with every mass set to 25 u, under restraints that keep the channel whole, its back bonds free of anions, the anions apart and the film unpolarised. Then r²SCAN relaxed it for up to about eight steps at one k-point, with the channel's inner planes held, and lined up the two sides by the potentials at their atoms. The insulator's edges are medians over 6 cells of the glass alone, which PET-MAD quenched and r²SCAN relaxed. They are from PBE0 with 1/ε∞ of exact exchange, in one snapshot of PET-MAD's zero-point and 300 K vibrations. The channel's edges are HSE06's at r²SCAN's lattice, with the valence edge raised as spin–orbit coupling raises r²SCAN's. The code is our DFT code, but for the channel's lattice and spin–orbit shift and the glass's ε∞, which are VASP's.", "check_against_measurements": {"summary": "This method failed its check, against internal photoemission from one group on 12 channels and photoemission from seven groups on silicon. Between channels, a change in the insulator's conduction edge over the channel's valence edge was 0.68 eV off (root mean square), where 0.5 was allowed and predicting no change gives 0.70. A change of insulator was 0.69 eV off for electrons, against 0.64, and 0.87 for holes, against 0.92. Without silica, both were about twice as far off as predicting no change. Against internal photoemission, the conduction edges of insulators other than silica lay 0.5 eV too low on silicon, on average, and 0.5 eV too high on germanium. Barriers for holes were 0.7 eV too high on average, and Al₂O₃'s and HfO₂'s on silicon 0.9 to 2.3 eV too high. Nine of the alloy channels weren't compared, SiGe among them. The channel's gap, which the barrier for electrons subtracts, is unchecked, as are the density, the permittivity and the bonds.", "properties": {}}, "known_limit": "Where our DFT code holds a lanthanide's 4f shell in the core, it uses pslibrary's PAW files with an added f projector. That projector was set by agreement with VASP, so a repeat in VASP isn't wholly independent.", "caveats": ["The potential feels no long-range field, and it sets where the ions near the interface end up, and so the interface's dipole. Melting eight pairs again in r²SCAN moved their mean barriers by up to 0.7 eV, and the standard errors leave that out.", "A stack has a gap if r²SCAN gives it over 0.3 eV at its one k-point. The others are averaged in, and the mean is unsound if they are the majority.", "The learned potential treated Sm as Y. DFT has Sm with its 4f shell in the core, so the edges leave out any 4f levels.", "By our own rule, a cell is partly crystallised if its cations' strongest Bragg peak is over half a perfect crystal's. Glassy ones have 0.15 to 0.4 of it, and some lie between.", "The hybrid's gaps of these glasses can miss those of real films by about 2 eV either way. Silica's is 9.9 eV against a measured 8.9 (Afanas'ev and Stesmans, 2000)."], "against_photoemission": "This very pair wasn't compared. In the check's MgO on Si, the insulator's conduction edge over the channel's valence edge is 0.80 eV below one group's measured value, and the barrier for holes is 0.31 eV above what follows from that group's gap of the insulator. This design may miss by another amount.", "this_stack": {"electron_barrier_ev": 1.603, "hole_barrier_ev": 3.132, "r2scan_gap_at_one_k_point_ev": 1.017}, "mean_of_all_stacks": {"electron_barrier_ev": 1.698, "hole_barrier_ev": 3.036, "percent_with_a_gap": 100.0}, "partly_crystallised": false, "strongest_bragg_peak_of_the_cations": 0.31, "mean_atom_of_the_channel_faces": {"bonds_to_insulator_anions": 2.062, "bonds_to_insulator_cations": 0.125, "bonds_along_the_face": 0.0, "share_with_under_four_bonds": 0.0}, "largest_force_left_ev_angstrom": 0.094, "quench_ps": 13.8, "structure_from_learned_potential": {"lattice_angstrom": [[10.99, 0.0, 0.0], [0.0, 10.99, 0.0], [0.0, 0.0, 30.875]], "sites_fractional": [["Si", 0.9815, 0.9921, 0.4473], ["Si", 0.2915, 0.2933, 0.4494], ["Si", 0.018, 0.5265, 0.4479], ["Si", 0.2194, 0.7318, 0.447], ["Si", 0.5136, 0.0262, 0.4445], ["Si", 0.732, 0.2334, 0.4458], ["Si", 0.502, 0.4948, 0.4424], ["Si", 0.7778, 0.7832, 0.4617], ["Ge", 0.1276, 0.3795, 0.4054], ["Si", 0.3749, 0.137, 0.4022], ["Ge", 0.1165, 0.8754, 0.4023], ["Si", 0.377, 0.6346, 0.4037], ["Ge", 0.6317, 0.376, 0.3992], ["Si", 0.8776, 0.1304, 0.4025], ["Ge", 0.6262, 0.8692, 0.4086], ["Si", 0.8776, 0.6414, 0.4074], ["Si", 0.0032, 0.2532, 0.3581], ["Ge", 0.2505, 0.0032, 0.3581], ["Si", 0.9961, 0.7512, 0.3564], ["Ge", 0.2536, 0.5038, 0.3573], ["Si", 0.5014, 0.2516, 0.3553], ["Ge", 0.7501, 0.9991, 0.3584], ["Si", 0.5017, 0.7529, 0.3583], ["Ge", 0.759, 0.5099, 0.3581], ["Si", 0.1236, 0.1264, 0.3115], ["Si", 0.3764, 0.3736, 0.3115], ["Si", 0.1236, 0.6264, 0.3115], ["Si", 0.3764, 0.8736, 0.3115], ["Si", 0.6236, 0.1264, 0.3115], ["Si", 0.8764, 0.3736, 0.3115], ["Si", 0.6236, 0.6264, 0.3115], ["Si", 0.8764, 0.8736, 0.3115], ["Si", 0.9986, 0.0014, 0.2679], ["Si", 0.2514, 0.2486, 0.2679], ["Si", 0.9986, 0.5014, 0.2679], ["Si", 0.2514, 0.7486, 0.2679], ["Si", 0.4986, 0.0014, 0.2679], ["Si", 0.7514, 0.2486, 0.2679], ["Si", 0.4986, 0.5014, 0.2679], ["Si", 0.7514, 0.7486, 0.2679], ["Ge", 0.1236, 0.3736, 0.2235], ["Si", 0.3764, 0.1264, 0.2235], ["Ge", 0.1236, 0.8736, 0.2235], ["Si", 0.3764, 0.6264, 0.2235], ["Ge", 0.6236, 0.3736, 0.2235], ["Si", 0.8764, 0.1264, 0.2235], ["Ge", 0.6236, 0.8736, 0.2235], ["Si", 0.8764, 0.6264, 0.2235], ["Si", 0.9986, 0.2486, 0.178], ["Ge", 0.2514, 0.0014, 0.178], ["Si", 0.9986, 0.7486, 0.178], ["Ge", 0.2514, 0.5014, 0.178], ["Si", 0.4986, 0.2486, 0.178], ["Ge", 0.7514, 0.0014, 0.178], ["Si", 0.4986, 0.7486, 0.178], ["Ge", 0.7514, 0.5014, 0.178], ["Si", 0.1236, 0.1264, 0.1335], ["Si", 0.3764, 0.3736, 0.1335], ["Si", 0.1236, 0.6264, 0.1335], ["Si", 0.3764, 0.8736, 0.1335], ["Si", 0.6236, 0.1264, 0.1335], ["Si", 0.8764, 0.3736, 0.1335], ["Si", 0.6236, 0.6264, 0.1335], ["Si", 0.8764, 0.8736, 0.1335], ["Si", 0.9976, 0.0027, 0.0878], ["Si", 0.255, 0.2428, 0.09], ["Si", 0.0031, 0.4986, 0.0892], ["Si", 0.2541, 0.7455, 0.0882], ["Si", 0.4936, 0.005, 0.0891], ["Si", 0.7553, 0.2435, 0.0878], ["Si", 0.5046, 0.4931, 0.0908], ["Si", 0.7493, 0.7538, 0.0934], ["Ge", 0.1205, 0.3559, 0.0441], ["Si", 0.3952, 0.1467, 0.0431], ["Ge", 0.1334, 0.8813, 0.0443], ["Si", 0.3821, 0.6109, 0.046], ["Ge", 0.6235, 0.3636, 0.044], ["Si", 0.8687, 0.1173, 0.0384], ["Ge", 0.6198, 0.87, 0.0481], ["Si", 0.8876, 0.6466, 0.0518], ["Si", 0.0137, 0.2198, 0.9943], ["Ge", 0.2505, 0.0301, 0.0002], ["Si", 0.9856, 0.7817, 0.0026], ["Ge", 0.2822, 0.4526, 0.0012], ["Si", 0.5258, 0.2798, 0.9785], ["Ge", 0.7456, 0.9619, 0.9917], ["Si", 0.5205, 0.7242, 0.0047], ["Ge", 0.7481, 0.53, 0.0121], ["Mg", 0.0095, 0.2155, 0.7711], ["Mg", 0.2996, 0.7636, 0.7807], ["O", 0.5346, 0.1506, 0.9533], ["Mg", 0.0127, 0.5726, 0.6311], ["Mg", 0.4532, 0.9945, 0.6787], ["Mg", 0.2767, 0.0722, 0.6055], ["Mg", 0.1884, 0.3149, 0.829], ["O", 0.6244, 0.6278, 0.9845], ["O", 0.3222, 0.2575, 0.7932], ["Mg", 0.7094, 0.2548, 0.7478], ["Sm", 0.7482, 0.7752, 0.6782], ["O", 0.5743, 0.5334, 0.4863], ["O", 0.3122, 0.261, 0.6094], ["O", 0.7771, 0.0841, 0.8634], ["Sm", 0.3707, 0.4501, 0.7665], ["O", 0.2998, 0.9999, 0.9457], ["Mg", 0.8639, 0.5611, 0.8687], ["Mg", 0.1259, 0.2825, 0.6126], ["O", 0.5321, 0.2831, 0.8629], ["Mg", 0.9803, 0.9855, 0.6315], ["O", 0.9009, 0.5918, 0.8066], ["O", 0.573, 0.0757, 0.8026], ["O", 0.0444, 0.7183, 0.9605], ["O", 0.6338, 0.6273, 0.727], ["O", 0.0304, 0.5178, 0.8923], ["O", 0.9281, 0.9371, 0.8034], ["Mg", 0.5003, 0.6276, 0.5329], ["Mg", 0.8651, 0.4555, 0.7663], ["O", 0.1288, 0.6637, 0.6705], ["O", 0.2383, 0.7262, 0.8893], ["Mg", 0.7384, 0.4788, 0.6169], ["Mg", 0.5006, 0.9163, 0.8195], ["O", 0.6252, 0.567, 0.5746], ["O", 0.6221, 0.1303, 0.4551], ["O", 0.1107, 0.9643, 0.8776], ["O", 0.7433, 0.355, 0.7982], ["O", 0.1147, 0.0631, 0.7629], ["O", 0.1303, 0.6192, 0.4665], ["O", 0.3002, 0.9373, 0.8068], ["O", 0.235, 0.0268, 0.5474], ["Mg", 0.6481, 0.4244, 0.8455], ["Mg", 0.0777, 0.9338, 0.5452], ["O", 0.8113, 0.3942, 0.5689], ["O", 0.8293, 0.9619, 0.669], ["Mg", 0.6329, 0.4561, 0.7069], ["O", 0.2197, 0.2905, 0.8921], ["O", 0.2498, 0.7965, 0.4929], ["Mg", 0.004, 0.3384, 0.8896], ["Mg", 0.2903, 0.0904, 0.7707], ["O", 0.0801, 0.5433, 0.5744], ["O", 0.5481, 0.125, 0.6501], ["Mg", 0.2997, 0.8988, 0.8734], ["O", 0.8984, 0.7899, 0.8775], ["Mg", 0.8706, 0.768, 0.7989], ["Mg", 0.4808, 0.52, 0.6096], ["O", 0.6727, 0.9264, 0.942], ["O", 0.4097, 0.5345, 0.9059], ["Mg", 0.1119, 0.929, 0.806], ["Sm", 0.8573, 0.1905, 0.5594], ["Mg", 0.2795, 0.5805, 0.681], ["O", 0.8827, 0.7871, 0.7323], ["Mg", 0.1934, 0.8256, 0.6424], ["O", 0.0177, 0.248, 0.835], ["O", 0.0438, 0.2645, 0.556], ["O", 0.558, 0.8532, 0.6856], ["Sm", 0.9294, 0.9916, 0.7312], ["O", 0.124, 0.129, 0.9767], ["O", 0.0282, 0.3975, 0.6501], ["O", 0.2708, 0.2637, 0.5003], ["O", 0.7927, 0.3808, 0.7108], ["O", 0.8757, 0.8972, 0.4656], ["Mg", 0.1821, 0.1147, 0.9124], ["O", 0.1208, 0.7465, 0.7797], ["Mg", 0.7451, 0.6953, 0.5768], ["Mg", 0.7885, 0.3482, 0.9388], ["Mg", 0.0175, 0.544, 0.9548], ["O", 0.3691, 0.5172, 0.5592], ["O", 0.0497, 0.4134, 0.7644], ["Mg", 0.4866, 0.7015, 0.7035], ["O", 0.6846, 0.6035, 0.8804], ["O", 0.1276, 0.8054, 0.5851], ["O", 0.8445, 0.4982, 0.967], ["Mg", 0.4879, 0.9664, 0.9422], ["Mg", 0.8321, 0.2394, 0.8354], ["O", 0.3334, 0.1056, 0.708], ["Mg", 0.4804, 0.8074, 0.6155], ["Mg", 0.6184, 0.2448, 0.608], ["O", 0.042, 0.0446, 0.4911], ["O", 0.4725, 0.9667, 0.8798], ["O", 0.3482, 0.6399, 0.7372], ["O", 0.0181, 0.2048, 0.7071], ["Mg", 0.5831, 0.5445, 0.9278], ["O", 0.2446, 0.5038, 0.8261], ["O", 0.1166, 0.1069, 0.6313], ["O", 0.746, 0.7669, 0.514], ["O", 0.8214, 0.3756, 0.8794], ["Mg", 0.6012, 0.67, 0.7922], ["Mg", 0.6704, 0.4181, 0.5278], ["Mg", 0.2065, 0.5274, 0.8897], ["O", 0.4481, 0.7463, 0.8149], ["O", 0.2071, 0.5327, 0.958], ["Mg", 0.9776, 0.4311, 0.5453], ["Mg", 0.1054, 0.3701, 0.706], ["Mg", 0.7189, 0.7884, 0.8826], ["O", 0.9449, 0.4715, 0.4872], ["O", 0.5801, 0.4038, 0.6458], ["Mg", 0.9228, 0.9728, 0.8661], ["O", 0.6121, 0.3734, 0.9486], ["Sm", 0.4171, 0.2673, 0.675], ["Mg", 0.5941, 0.1122, 0.8762], ["Mg", 0.7556, 0.9239, 0.5512], ["O", 0.8847, 0.8774, 0.9862], ["O", 0.6802, 0.0799, 0.5637], ["O", 0.4189, 0.647, 0.6478], ["O", 0.958, 0.2784, 0.9501], ["Mg", 0.0824, 0.5706, 0.7982], ["Mg", 0.0567, 0.7549, 0.7183], ["Mg", 0.5783, 0.1498, 0.5196], ["O", 0.8287, 0.1355, 0.7677], ["O", 0.531, 0.324, 0.7387], ["O", 0.4737, 0.0092, 0.495], ["O", 0.9179, 0.9863, 0.5713], ["Mg", 0.066, 0.7842, 0.9004], ["O", 0.5193, 0.5093, 0.81], ["O", 0.753, 0.2694, 0.4963], ["O", 0.3969, 0.3963, 0.4562], ["O", 0.0821, 0.9136, 0.6857], ["O", 0.4195, 0.7697, 0.5566], ["O", 0.6904, 0.8252, 0.8166], ["O", 0.388, 0.3469, 0.9714], ["Mg", 0.7426, 0.0077, 0.8053], ["O", 0.5425, 0.2992, 0.5521], ["Mg", 0.3233, 0.6736, 0.9411], ["Mg", 0.3662, 0.3386, 0.5509], ["Mg", 0.4997, 0.2362, 0.8018], ["Mg", 0.8947, 0.2857, 0.6697], ["Mg", 0.7014, 0.0301, 0.6305], ["Mg", 0.3541, 0.9102, 0.5251], ["Mg", 0.1466, 0.1603, 0.5205], ["Mg", 0.3982, 0.3413, 0.9017], ["O", 0.8302, 0.6297, 0.6314], ["Sm", 0.2187, 0.6577, 0.5504], ["O", 0.4467, 0.7844, 0.9643], ["O", 0.2828, 0.4082, 0.7004], ["O", 0.6771, 0.843, 0.6045], ["O", 0.7928, 0.201, 0.6274], ["Mg", 0.1537, 0.0833, 0.6938], ["O", 0.3455, 0.9243, 0.635], ["Mg", 0.4084, 0.6034, 0.8475]]}, "structure_after_r2scan": {"lattice_angstrom": [[10.99, 0.0, 0.0], [0.0, 10.99, 0.0], [0.0, 0.0, 30.875]], "sites_fractional": [["Si", 0.9785, 0.9865, 0.4449], ["Si", 0.2922, 0.2849, 0.4456], ["Si", 0.0193, 0.5211, 0.4448], ["Si", 0.2211, 0.728, 0.4435], ["Si", 0.5124, 0.0192, 0.441], ["Si", 0.7286, 0.2271, 0.4424], ["Si", 0.4999, 0.4893, 0.4394], ["Si", 0.7778, 0.7746, 0.4575], ["Ge", 0.1274, 0.3731, 0.4039], ["Si", 0.3756, 0.1315, 0.3998], ["Ge", 0.1161, 0.8722, 0.4007], ["Si", 0.3785, 0.6324, 0.402], ["Ge", 0.6311, 0.3724, 0.3972], ["Si", 0.8778, 0.1276, 0.401], ["Ge", 0.6256, 0.8632, 0.4068], ["Si", 0.8785, 0.6362, 0.4056], ["Si", 0.0023, 0.2511, 0.3568], ["Ge", 0.2491, 0.0011, 0.3566], ["Si", 0.995, 0.7493, 0.3551], ["Ge", 0.253, 0.5018, 0.3566], ["Si", 0.5003, 0.2495, 0.3539], ["Ge", 0.7492, 0.9971, 0.3575], ["Si", 0.501, 0.751, 0.3566], ["Ge", 0.7586, 0.5083, 0.3567], ["Si", 0.1236, 0.1264, 0.3115], ["Si", 0.3764, 0.3736, 0.3115], ["Si", 0.1236, 0.6264, 0.3115], ["Si", 0.3764, 0.8736, 0.3115], ["Si", 0.6236, 0.1264, 0.3115], ["Si", 0.8764, 0.3736, 0.3115], ["Si", 0.6236, 0.6264, 0.3115], ["Si", 0.8764, 0.8736, 0.3115], ["Si", 0.9986, 0.0014, 0.2679], ["Si", 0.2514, 0.2486, 0.2679], ["Si", 0.9986, 0.5014, 0.2679], ["Si", 0.2514, 0.7486, 0.2679], ["Si", 0.4986, 0.0014, 0.2679], ["Si", 0.7514, 0.2486, 0.2679], ["Si", 0.4986, 0.5014, 0.2679], ["Si", 0.7514, 0.7486, 0.2679], ["Ge", 0.1236, 0.3736, 0.2235], ["Si", 0.3764, 0.1264, 0.2235], ["Ge", 0.1236, 0.8736, 0.2235], ["Si", 0.3764, 0.6264, 0.2235], ["Ge", 0.6236, 0.3736, 0.2235], ["Si", 0.8764, 0.1264, 0.2235], ["Ge", 0.6236, 0.8736, 0.2235], ["Si", 0.8764, 0.6264, 0.2235], ["Si", 0.9986, 0.2486, 0.178], ["Ge", 0.2514, 0.0014, 0.178], ["Si", 0.9986, 0.7486, 0.178], ["Ge", 0.2514, 0.5014, 0.178], ["Si", 0.4986, 0.2486, 0.178], ["Ge", 0.7514, 0.0014, 0.178], ["Si", 0.4986, 0.7486, 0.178], ["Ge", 0.7514, 0.5014, 0.178], ["Si", 0.1236, 0.1264, 0.1335], ["Si", 0.3764, 0.3736, 0.1335], ["Si", 0.1236, 0.6264, 0.1335], ["Si", 0.3764, 0.8736, 0.1335], ["Si", 0.6236, 0.1264, 0.1335], ["Si", 0.8764, 0.3736, 0.1335], ["Si", 0.6236, 0.6264, 0.1335], ["Si", 0.8764, 0.8736, 0.1335], ["Si", 0.9981, 0.001, 0.0888], ["Si", 0.2535, 0.244, 0.0893], ["Si", 0.0004, 0.5012, 0.0888], ["Si", 0.2504, 0.748, 0.0882], ["Si", 0.4933, 0.0042, 0.0889], ["Si", 0.7525, 0.2472, 0.0888], ["Si", 0.5038, 0.4943, 0.0906], ["Si", 0.7481, 0.7541, 0.093], ["Ge", 0.1158, 0.3592, 0.0438], ["Si", 0.3911, 0.1421, 0.0414], ["Ge", 0.1235, 0.8762, 0.0427], ["Si", 0.3797, 0.6163, 0.0468], ["Ge", 0.6239, 0.3665, 0.0432], ["Si", 0.8696, 0.1203, 0.0422], ["Ge", 0.6173, 0.8679, 0.0473], ["Si", 0.8834, 0.648, 0.05], ["Si", 0.0103, 0.2175, 0.9959], ["Ge", 0.2414, 0.0247, 0.0006], ["Si", 0.9708, 0.7852, 0.9991], ["Ge", 0.2736, 0.4645, 0.004], ["Si", 0.5055, 0.2792, 0.9823], ["Ge", 0.7454, 0.9787, 0.9974], ["Si", 0.5182, 0.7221, 0.0028], ["Ge", 0.746, 0.531, 0.0102], ["Mg", 0.0074, 0.2023, 0.7712], ["Mg", 0.2929, 0.7529, 0.7808], ["O", 0.4799, 0.1688, 0.9464], ["Mg", 0.0077, 0.5542, 0.6298], ["Mg", 0.4462, 0.977, 0.6759], ["Mg", 0.2695, 0.0582, 0.6033], ["Mg", 0.1872, 0.2959, 0.8301], ["O", 0.6197, 0.6239, 0.9822], ["O", 0.3197, 0.2352, 0.794], ["Mg", 0.7044, 0.244, 0.7484], ["Sm", 0.7451, 0.754, 0.6754], ["O", 0.5724, 0.5245, 0.4834], ["O", 0.3075, 0.2464, 0.6056], ["O", 0.7697, 0.0652, 0.8622], ["Sm", 0.3662, 0.4332, 0.7664], ["O", 0.2858, 0.988, 0.9457], ["Mg", 0.8635, 0.531, 0.8681], ["Mg", 0.1221, 0.2712, 0.6102], ["O", 0.5402, 0.2579, 0.8613], ["Mg", 0.9763, 0.9698, 0.6295], ["O", 0.9005, 0.5738, 0.8071], ["O", 0.5649, 0.0473, 0.7909], ["O", 0.031, 0.718, 0.9579], ["O", 0.622, 0.6101, 0.7243], ["O", 0.0313, 0.4942, 0.8929], ["O", 0.922, 0.9217, 0.8031], ["Mg", 0.5005, 0.6159, 0.5311], ["Mg", 0.8636, 0.441, 0.7656], ["O", 0.1217, 0.6491, 0.6681], ["O", 0.2394, 0.728, 0.8868], ["Mg", 0.7361, 0.4592, 0.6141], ["Mg", 0.4911, 0.9056, 0.8195], ["O", 0.623, 0.5505, 0.5719], ["O", 0.6202, 0.1229, 0.4517], ["O", 0.1027, 0.9577, 0.877], ["O", 0.7419, 0.3457, 0.7978], ["O", 0.1118, 0.049, 0.762], ["O", 0.1326, 0.614, 0.4619], ["O", 0.295, 0.9256, 0.8076], ["O", 0.233, 0.0157, 0.5446], ["Mg", 0.6412, 0.4082, 0.8444], ["Mg", 0.0756, 0.9239, 0.5433], ["O", 0.8104, 0.3837, 0.565], ["O", 0.8239, 0.9473, 0.6656], ["Mg", 0.6296, 0.44, 0.7045], ["O", 0.2238, 0.2786, 0.8934], ["O", 0.2511, 0.7927, 0.489], ["Mg", 0.9922, 0.319, 0.8905], ["Mg", 0.2874, 0.0723, 0.769], ["O", 0.0778, 0.5274, 0.5736], ["O", 0.5421, 0.1042, 0.6458], ["Mg", 0.296, 0.8959, 0.8742], ["O", 0.8972, 0.773, 0.8754], ["Mg", 0.8763, 0.7495, 0.7962], ["Mg", 0.4779, 0.5044, 0.6073], ["O", 0.6576, 0.9999, 0.9504], ["O", 0.4039, 0.5236, 0.9055], ["Mg", 0.1061, 0.9203, 0.807], ["Sm", 0.8572, 0.1759, 0.5553], ["Mg", 0.2713, 0.566, 0.6795], ["O", 0.8831, 0.7664, 0.7304], ["Mg", 0.1875, 0.8098, 0.64], ["O", 0.016, 0.2311, 0.8359], ["O", 0.0474, 0.2559, 0.5524], ["O", 0.5489, 0.8341, 0.6792], ["Sm", 0.9223, 0.9796, 0.7302], ["O", 0.1183, 0.1257, 0.9773], ["O", 0.0207, 0.3801, 0.6484], ["O", 0.2747, 0.2511, 0.4962], ["O", 0.7896, 0.3665, 0.7098], ["O", 0.8715, 0.8919, 0.4617], ["Mg", 0.1718, 0.1039, 0.9133], ["O", 0.1141, 0.7325, 0.7802], ["Mg", 0.7455, 0.6759, 0.5734], ["Mg", 0.78, 0.3401, 0.9404], ["Mg", 0.0135, 0.5419, 0.9537], ["O", 0.3709, 0.5013, 0.5557], ["O", 0.0467, 0.3971, 0.7638], ["Mg", 0.4766, 0.6866, 0.7005], ["O", 0.6843, 0.5757, 0.8796], ["O", 0.1239, 0.7945, 0.5822], ["O", 0.8389, 0.4945, 0.9645], ["Mg", 0.4704, 0.9704, 0.9444], ["Mg", 0.8249, 0.2212, 0.8339], ["O", 0.3269, 0.0856, 0.706], ["Mg", 0.4759, 0.7929, 0.6137], ["Mg", 0.6133, 0.2272, 0.6056], ["O", 0.0362, 0.0388, 0.4892], ["O", 0.4729, 0.9608, 0.8808], ["O", 0.3377, 0.6324, 0.7352], ["O", 0.0112, 0.1885, 0.7063], ["Mg", 0.5745, 0.5296, 0.9273], ["O", 0.2389, 0.4839, 0.8278], ["O", 0.1095, 0.095, 0.6291], ["O", 0.7467, 0.7529, 0.5094], ["O", 0.8157, 0.3521, 0.8801], ["Mg", 0.5908, 0.654, 0.7887], ["Mg", 0.6664, 0.4064, 0.5256], ["Mg", 0.213, 0.4751, 0.8948], ["O", 0.4432, 0.7337, 0.8136], ["O", 0.2011, 0.535, 0.9582], ["Mg", 0.9757, 0.4202, 0.5428], ["Mg", 0.0969, 0.3553, 0.7047], ["Mg", 0.7236, 0.7473, 0.8715], ["O", 0.9487, 0.4675, 0.4848], ["O", 0.5786, 0.3879, 0.6429], ["Mg", 0.914, 0.956, 0.8659], ["O", 0.6025, 0.361, 0.9493], ["Sm", 0.4121, 0.2521, 0.6734], ["Mg", 0.6063, 0.0982, 0.8895], ["Mg", 0.7534, 0.9063, 0.5488], ["O", 0.871, 0.8812, 0.9804], ["O", 0.6751, 0.0611, 0.56], ["O", 0.4105, 0.6288, 0.6449], ["O", 0.9485, 0.2667, 0.9514], ["Mg", 0.081, 0.5533, 0.8005], ["Mg", 0.057, 0.7403, 0.7174], ["Mg", 0.5741, 0.1346, 0.5171], ["O", 0.8241, 0.1268, 0.7699], ["O", 0.5286, 0.3103, 0.7369], ["O", 0.4707, 0.9986, 0.4911], ["O", 0.9152, 0.9684, 0.569], ["Mg", 0.0665, 0.7743, 0.8981], ["O", 0.5135, 0.4986, 0.8109], ["O", 0.751, 0.2631, 0.4926], ["O", 0.3912, 0.3937, 0.4513], ["O", 0.0794, 0.8987, 0.6832], ["O", 0.4206, 0.7583, 0.554], ["O", 0.6907, 0.8006, 0.8122], ["O", 0.3789, 0.3634, 0.9765], ["Mg", 0.7332, 0.9903, 0.8043], ["O", 0.5408, 0.2836, 0.5492], ["Mg", 0.3205, 0.6674, 0.9373], ["Mg", 0.3648, 0.3236, 0.5488], ["Mg", 0.4956, 0.2041, 0.8033], ["Mg", 0.8884, 0.2682, 0.6685], ["Mg", 0.6957, 0.0122, 0.6273], ["Mg", 0.3544, 0.9, 0.5235], ["Mg", 0.1491, 0.1504, 0.5176], ["Mg", 0.4108, 0.2986, 0.9038], ["O", 0.8282, 0.609, 0.6278], ["Sm", 0.2167, 0.6432, 0.5465], ["O", 0.4473, 0.7813, 0.9615], ["O", 0.2727, 0.3945, 0.6982], ["O", 0.6775, 0.8232, 0.6003], ["O", 0.7863, 0.1883, 0.6246], ["Mg", 0.1482, 0.0681, 0.692], ["O", 0.338, 0.9093, 0.6318], ["Mg", 0.3949, 0.593, 0.8474]]}, "definitions": "The barrier for holes is the channel's valence edge less the insulator's, and that for electrons is the insulator's conduction edge less the channel's. By our own rule, the glass's valence edge passes over one filled level for every 20 anions, which in oxides usually puts it 0.2 to 0.7 eV under the highest, and with nitrogen can put it further. Its conduction edge passes over up to as many empty levels that are spread over fewer than ten atoms.", "run_times": ["r²SCAN and HSE06 on the channel's crystal in our DFT code (8 atoms): 120 s on 16 vCPUs (Intel Xeon).", "melt, quench and vibrations of the glass with PET-MAD, 6 runs (125 atoms): 2,139 to 2,365 s each on 4 vCPUs (AMD EPYC).", "r²SCAN relaxation of the glass in our DFT code, 6 runs (125 atoms): 99 to 243 s each on 16 vCPUs (AMD EPYC).", "levels of the glass in our DFT code, once with HSE06 and twice with dielectric-dependent PBE0, 6 runs (125 atoms): 297 to 491 s each on 16 vCPUs (AMD EPYC, Intel Xeon).", "melt and quench of the insulator on the channel with PET-MAD, 10 runs (237 atoms): 718 to 1,491 s each on 16 vCPUs (AMD EPYC, Intel Xeon).", "r²SCAN relaxation of the stack in our DFT code, 10 runs (237 atoms): 140 to 295 s each on 16 vCPUs (AMD EPYC)."]}